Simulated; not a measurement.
{"formula": "CuMgPdO4", "space_group": "Imma", "property": "magnetic ground state among collinear orders", "method": {"name": "r²SCAN+U (U = 3 eV on Cu)", "program": "dft", "known_error": "It can choose the wrong order, or give one to a crystal that really has none, and on three antiferromagnets of divalent Cu in our tests, r²SCAN with a U made the strongest coupling 1.3 to 1.9 times the measured one. Its competing phases and elements may have used any of our builds. Put on one zero, their energies agreed within 0.13 meV per atom in nine of ten, but about one magnetic run in fifty ended in another state."}, "notes": ["The moments are spins alone, and a site's is that within a sphere whose radius is about 0.4 of its atom's shortest bond.", "A label such as O1 counts that element's sites, in the structure's order.", "In our tests on ten oxides and oxychlorides of divalent Cu, the gap in r²SCAN with a U missed measured ones by 0.4 eV on average, and was from 1.0 too narrow to 0.4 too wide.", "Where Cu is beyond divalent, the gap and the moments can be false: r²SCAN with a U gave both to LaCuO₃, whose films are paramagnetic metals (Wang et al., arXiv:2504.07369, 2025)."], "caution": "Some of these results are doubtful; see the notes after them.", "structure": {"cell": {"a": 5.764, "b": 5.964, "c": 8.981}, "sites": [["Cu", "4c", 0.25, 0.25, 0.25], ["Mg", "4e", 0, 0.25, 0.6542], ["Pd", "4a", 0, 0, 0], ["O", "8h", 0, 0.0267, 0.2232], ["O", "8i", 0.2308, 0.25, 0.9841]], "relaxed_in": "r²SCAN+U (U = 3 eV on Cu)", "starting_structure": "a calculated one from the Alexandria database"}, "values": {"magnetic_order": "antiferromagnetic", "kind_of_order_is_decided_in_this_method": true, "net_moment_μB_per_formula_unit": 0.0, "site_moments_μB": {"Cu": [0.7, -0.7], "O1": [0.14, -0.14, 0.0]}, "list_of_orders": [{"order": "the ground state's order (spins opposed in half of the Cu–Cu pairs at 2.88 Å, half at 5.39 Å and all at 5.96 Å)", "energy_meV_per_magnetic_atom": -1.7}, {"order": "spins opposed in none of the Cu–Cu pairs at 2.88 Å, half at 5.39 Å and all at 5.96 Å", "energy_meV_per_magnetic_atom": -0.9}, {"order": "spins opposed in half of the Cu–Cu pairs at 2.88 Å, half at 5.39 Å and none at 5.96 Å", "energy_meV_per_magnetic_atom": -0.6}, {"order": "spins opposed in half of the Cu–Cu pairs at 2.88 Å, none at 5.39 Å and none at 5.96 Å", "energy_meV_per_magnetic_atom": -0.5}, {"order": "parallel spins", "energy_meV_per_magnetic_atom": 0}, {"order": "spins opposed in all of the Cu–Cu pairs at 2.88 Å, half at 5.39 Å and all at 5.96 Å", "energy_meV_per_magnetic_atom": 8.5}]}, "ground_state": {"method": "r²SCAN+U", "program": "dft", "energy_above_hull_meV_per_atom": 23}, "notes_on_the_results": {"notes": ["By their coarse meshes of k-points, the list's energies can be several meV off.", "Spins are opposed in half of the Cu–Cu pairs at 2.88 Å. The spins form (110) layers 2.1 Å apart, two up and two down.", "This is the lowest state found from ten collinear starts. The list's distances and energies, per Cu, are from rougher runs with fewer k-points, on the structure relaxed from parallel spins. With the full k-points, and relaxed only where that promised a gain, this state lies 1.7 meV per Cu below parallel spins. Relaxing this order promised next to no gain, so its structure is the one to which the parallel start relaxed. The list leaves out further states, from +0.5 up.", "The electrons with a U may settle in several states, and this is the lowest that a search found in this cell."]}}